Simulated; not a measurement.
{"formula": "VN", "space_group": "Fm-3m", "property": "relaxed structure and ground state", "method": {"name": "SCAN", "program": "VASP 6.6.1", "in_general": "The crystal is relaxed with density functional theory in VASP, a plane-wave PAW code, using SCAN, a meta-GGA functional, with spin. DFT starts from a learned potential's guess (PET-MAD or PET-OMat) where that lies near the starting structure, and from the starting structure too where the guess goes far. A few collinear magnetic orders are tried wherever a moment survives, and the relaxation keeps the starting symmetry unless such an order lowers it. All this is at 0 K, for perfectly ordered crystals, without zero-point energy, spin–orbit coupling, a Hubbard U or long-range dispersion forces. VASP gives the energies, forces and stresses, and our own optimiser moves the atoms and the cell, with the stress corrected for the finite cutoff."}, "values": {"volume_Å3_per_atom": 8.94, "density_g_per_cm3": 6.03, "formation_energy_eV_per_atom": -1.237, "band_gap_eV": 0.0, "magnetic_order": "antiferromagnetic", "net_spin_moment_μB_per_formula_unit": 0.0, "largest_atomic_spin_moment_μB": 1.11}, "structure": {"cell": {"a": 4.151}, "sites": [["V", "4a", 0, 0, 0], ["N", "4b", 0.5, 0.5, 0.5]], "relaxed_in": "SCAN", "starting_structure": "a measured one from the Crystallography Open Database", "before_relaxation": {"space_group": "Fm-3m", "cell": {"a": 4.133}, "sites": [["V", "4a", 0, 0, 0], ["N", "4b", 0.5, 0.5, 0.5]]}}, "measured": ["Measured at an unlisted temperature: a = 4.133 Å (Sharygin et al., Minerals, 2020; COD 1557477). The relaxed volume is 1.3% larger."], "notes_on_the_results": {"notes": ["Relaxed VN: space group Fm-3m, 2 atoms in the primitive cell, 8.94 Å³ per atom, 6.03 g/cm³", "Neighbours: V has 6 N at 2.08 Å and 12 V at 2.93 Å [VN₆ octahedron]. N has 6 V at 2.08 Å.", "Formation energy: −1.237 eV per atom, from bcc V (space group Im-3m, ferromagnetic in SCAN, unlike the real metal) and N₂ molecules.", "Magnetism: antiferromagnetic, with no net moment. Spins are opposed in 2/3 of the V–V pairs at 2.93 Å and in none at 4.15 Å. The spins form alternating (100) layers, 2.1 Å apart. The pairs that N bridges at over 140° are V–N–V at 4.15 Å (180°), all parallel. The moments within atomic spheres, whose radii are about 0.4 of each atom's shortest bond and so grow with it, are V ±1.11 μB.", "This is the lowest state found from seven collinear starts. On the structure relaxed from parallel spins, rougher runs with fewer k-points give the states these energies in meV per V, by the share of V–V pairs that are opposed: this order (2/3 at 2.90 Å and none at 4.09 Å), −121; half at 2.90 Å and all at 4.09 Å, −120; 7/12 at 2.90 Å and half at 4.09 Å, −118; 2/3 at 2.90 Å and 1/3 at 4.09 Å, −110; parallel (0.3 μB on V), 0. With each relaxed and with the full k-points, this state lies 165 meV per V below the state without moments. The list leaves out the state without moments, which lies at −4.0.", "This order strains the crystal by up to 2.3%, which is averaged out in the structure above. Before that averaging, V has 6 N (4 at 2.05 and 2 at 2.12 Å).", "Band gap (SCAN): none, so it is a metal. The density of states at the Fermi level, averaged over about 0.1 eV, is 0.79 per eV per atom."]}, "run_times": {"this_calculation": ["VASP, SCAN single point, 12 runs (light settings): from 21 s (2 atoms, 13×13×13 k-mesh) to 9.1 min (4 atoms, 1,372 k-points, spin-polarised) on 4 vCPUs, summing to 32 min.", "VASP, SCAN single point, 3 runs (8 atoms, spin-polarised): from 6.3 min (800 k-points) to 9.9 min (648 k-points) on 16 vCPUs (Intel Xeon), summing to 26 min.", "The learned potential PET-OMat, finite-difference Hessian to precondition DFT's relaxation, 14 runs: from 7 s (4 atoms) to 11 s (2 atoms) on 4 vCPUs, summing to 2.1 min.", "VASP, SCAN relaxation, 9 runs (spin-polarised): from 3.2 min (2 atoms, 14×14×14 k-mesh, 3 steps) to 15 min (2 atoms, 14×14×14 k-mesh, 5 steps) on 4 vCPUs, summing to 53 min.", "VASP, SCAN relaxation, 5 runs (spin-polarised): from 8.7 min (8 atoms, 288 k-points, 4 steps) to 30 min (8 atoms, 648 k-points, 5 steps) on 16 vCPUs, summing to 88 min.", "VASP, SCAN single point, with its SCF unconverged, 2 runs (4 atoms, 1,372 k-points, spin-polarised, light settings): 49 to 53 min each on 4 vCPUs (Intel Xeon).", "VASP, check of an input that wasn't run, unfinished: 1 s on 4 vCPUs (Intel Xeon).", "VASP, SCAN single point with band energies (4 atoms, 2,916 k-points, bands at 288 k-points, spin-polarised): 6.1 min on 16 vCPUs (AMD EPYC).", "Together these used 45 vCPU-hours."]}}